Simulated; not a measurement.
{"formula": "PrH2", "space_group": "Fm-3m", "property": "formation and cohesive energy", "units": {"formation energy": "eV per atom"}, "notes": ["The measured volume is a single paper's, mostly at room temperature, and other papers' can differ from it by 1 or 2%.", "These energies are for 0 K, without zero-point motion, and without spin–orbit coupling unless their method names it.", "The starting structure is a measured one, of the deuterated compound, from the Crystallography Open Database, with 3 atoms in the primitive cell.", "Our PAW files hold the 4f electrons of Pr in the core, as those of a trivalent ion, so its 4f moments and levels are left out unless a method treats that shell by name.", "A method without structure_from relaxed the crystal itself. Its time sums all of its runs on this crystal, with any search of magnetic orders. A method with structure_from starts from that ground state, whose runs its time leaves out, and so does one with relaxed_again_from, which then relaxes the crystal by its own method. Runs on elements and free atoms, which many crystals share, are mostly left out too. Machines differ, so like runs' times can differ severalfold. K-points are counted before symmetry."], "calculated": {"learned potentials": [{"method": "MACE-MPA-0 (a learned potential that was trained on PBE), at its own relaxed structure and not DFT's", "program": "UPET 0.3.1; MACE 0.3.16; ASE 3.30", "values": {"formation energy": -0.606}, "vCPU_hours": 0.18, "longest_run": "The learned potentials MACE-MPA-0 and PET-OMat, relaxation in each (31 atoms): 21 s on 4 vCPUs (Intel Xeon)", "time_is_shared_with": ["PET-OMat"]}, {"method": "PET-OMat (a learned potential that was trained on PBE), at its own relaxed structure and not DFT's", "program": "UPET 0.3.1; MACE 0.3.16; ASE 3.30", "values": {"formation energy": -0.608}, "vCPU_hours": 0.18, "longest_run": "The learned potentials MACE-MPA-0 and PET-OMat, relaxation in each (31 atoms): 21 s on 4 vCPUs (Intel Xeon)", "time_is_shared_with": ["MACE-MPA-0"]}], "the local density approximation": [{"method": "LDA", "program": "our DFT code", "notes": ["Its PAW files were made for PBE, and in tests two programs' LDA formation energies typically differed by 0.01 eV per atom, and by 0.02 in oxides."], "values": {"formation energy": -0.748}, "volume_above_measured_percent": -1.5, "vCPU_hours": 0.027, "longest_run": "Our DFT code, LDA relaxation (3 atoms, 17×17×17 k-mesh, 4 steps): 11 s on 4 vCPUs (Intel Xeon)"}], "GGAs": [{"method": "AM05", "program": "VASP 6.6.1", "notes": ["H₂ and N₂ may have been run in smaller boxes in this functional, which moves their energies by about 4 and 3 meV per atom."], "values": {"formation energy": -0.599}, "volume_above_measured_percent": 0.8}, {"method": "BLYP", "program": "our DFT code", "values": {"formation energy": -0.604}, "volume_above_measured_percent": 7.7, "vCPU_hours": 0.026, "longest_run": "Our DFT code, BLYP relaxation (3 atoms, 17×17×17 k-mesh, 4 steps): 7 s on 4 vCPUs (AMD EPYC)"}, {"method": "PBE", "program": "VASP 6.6.1", "values": {"formation energy": -0.613}, "volume_above_measured_percent": 3.6}, {"method": "PBE", "program": "our DFT code", "values": {"formation energy": -0.608}, "volume_above_measured_percent": 3.9, "vCPU_hours": 0.02, "longest_run": "Our DFT code, PBE relaxation (3 atoms, 1,024 k-points, 5 steps): 4 s on 4 vCPUs (Intel Xeon)"}, {"method": "PBEsol", "program": "our DFT code", "values": {"formation energy": -0.665}, "volume_above_measured_percent": 0.5, "vCPU_hours": 0.027, "longest_run": "Our DFT code, PBEsol relaxation (3 atoms, 17×17×17 k-mesh, 4 steps): 11 s on 4 vCPUs (Intel Xeon)"}, {"method": "PBEsol", "program": "VASP 6.6.1", "values": {"formation energy": -0.671}, "volume_above_measured_percent": 0.2}, {"method": "revPBE", "program": "our DFT code", "values": {"formation energy": -0.537}, "volume_above_measured_percent": 5.7, "vCPU_hours": 0.02, "longest_run": "Our DFT code, revPBE relaxation (3 atoms, 1,024 k-points, 6 steps): 5 s on 4 vCPUs (AMD EPYC)"}, {"method": "RPBE", "program": "our DFT code", "values": {"formation energy": -0.533}, "volume_above_measured_percent": 6.4, "vCPU_hours": 0.028, "longest_run": "Our DFT code, RPBE relaxation (3 atoms, 1,024 k-points, 6 steps): 8 s on 4 vCPUs (Intel Xeon)"}], "GGAs with dispersion forces": [{"method": "BEEF-vdW", "program": "VASP 6.6.1", "values": {"formation energy": -0.569}, "volume_above_measured_percent": 4.7}, {"method": "optB86b-vdW", "program": "VASP 6.6.1", "values": {"formation energy": -0.662}, "volume_above_measured_percent": 2.1}, {"method": "optB88-vdW", "program": "VASP 6.6.1", "values": {"formation energy": -0.679}, "volume_above_measured_percent": 3.2}, {"method": "PBE+D3", "program": "our DFT code", "values": {"formation energy": -0.656}, "volume_above_measured_percent": 0.9, "vCPU_hours": 0.027, "longest_run": "Our DFT code, PBE+D3 relaxation (3 atoms, 1,024 k-points, 4 steps): 6 s on 4 vCPUs (Intel Xeon)"}, {"method": "rev-vdW-DF2", "program": "VASP 6.6.1", "values": {"formation energy": -0.654}, "volume_above_measured_percent": 2.3}, {"method": "revPBE+D3", "program": "our DFT code", "values": {"formation energy": -0.639}, "volume_above_measured_percent": 0.1, "vCPU_hours": 0.026, "longest_run": "Our DFT code, revPBE+D3 relaxation (3 atoms, 17×17×17 k-mesh, 4 steps): 7 s on 4 vCPUs (AMD EPYC)"}, {"method": "rVV10", "program": "VASP 6.6.1", "values": {"formation energy": -0.656}, "volume_above_measured_percent": 5.2}, {"method": "vdW-DF-cx", "program": "VASP 6.6.1", "values": {"formation energy": -0.65}, "volume_above_measured_percent": 1.1}, {"method": "vdW-DF2", "program": "VASP 6.6.1", "values": {"formation energy": -0.668}, "volume_above_measured_percent": 9.7}, {"method": "vdW-DF3-opt2", "program": "VASP 6.6.1", "values": {"formation energy": -0.674}, "volume_above_measured_percent": 1.9}, {"method": "BEEF-vdW, with its ensemble's spread", "program": "VASP 6.6.1", "relaxed_again_from": "r²SCAN", "uncertainty_of_the_calculation": {"formation energy": 0.11}, "values": {"formation energy": -0.569}}], "meta-GGAs": [{"method": "LAK", "program": "VASP 6.6.1", "values": {"formation energy": -0.718}, "volume_above_measured_percent": 7.5}, {"method": "MS2", "program": "VASP 6.6.1", "values": {"formation energy": -0.719}, "volume_above_measured_percent": 1.3}, {"method": "OFR2", "program": "VASP 6.6.1", "notes": ["In our tests this functional took one or more elements, which it isn't run on, to energies that seem too low by over 0.1 eV per atom. A compound could do the same."], "values": {"formation energy": -0.694}, "volume_above_measured_percent": 1.1}, {"method": "revTPSS", "program": "VASP 6.6.1", "notes": ["In our tests this functional took one or more elements, which it isn't run on, to energies that seem too low by over 0.1 eV per atom. A compound could do the same."], "values": {"formation energy": -0.69}, "volume_above_measured_percent": 2.3}, {"method": "r²SCAN", "program": "our DFT code", "values": {"formation energy": -0.719}, "volume_above_measured_percent": 3.8, "vCPU_hours": 0.058, "longest_run": "Our DFT code, r²SCAN relaxation (3 atoms, 17×17×17 k-mesh, 4 steps): 17 s on 4 vCPUs (Intel Xeon)"}, {"method": "r²SCAN", "program": "VASP 6.6.1", "values": {"formation energy": -0.724}, "volume_above_measured_percent": 3.7}, {"method": "r²SCAN+D3", "program": "our DFT code", "values": {"formation energy": -0.744}, "volume_above_measured_percent": 2.4, "vCPU_hours": 0.051, "longest_run": "Our DFT code, r²SCAN+D3 relaxation (3 atoms, 17×17×17 k-mesh, 4 steps): 12 s on 4 vCPUs (Intel Xeon)"}, {"method": "r²SCAN+D4", "program": "our DFT code", "values": {"formation energy": -0.767}, "volume_above_measured_percent": 2.5, "vCPU_hours": 0.049, "longest_run": "Our DFT code, r²SCAN+D4 relaxation (3 atoms, 17×17×17 k-mesh, 4 steps): 8 s on 4 vCPUs (AMD EPYC)"}, {"method": "r²SCAN+rVV10", "program": "our DFT code", "values": {"formation energy": -0.738}, "volume_above_measured_percent": 2.7, "vCPU_hours": 0.046, "longest_run": "Our DFT code, r²SCAN+rVV10 relaxation (3 atoms, 17×17×17 k-mesh, 4 steps): 9 s on 4 vCPUs (AMD EPYC)"}, {"method": "SCAN", "program": "VASP 6.6.1", "values": {"formation energy": -0.725}, "volume_above_measured_percent": 3.0}], "hybrid functionals": [{"method": "B3LYP", "program": "our DFT code", "values": {"formation energy": -0.714}, "volume_above_measured_percent": 6.3, "vCPU_hours": 0.43, "longest_run": "Our DFT code, B3LYP relaxation (3 atoms, 8×8×8 k-mesh, 4 steps): 82 s on 16 vCPUs (Intel Xeon)"}, {"method": "HSE06", "program": "our DFT code", "values": {"formation energy": -0.713}, "volume_above_measured_percent": 3.1, "vCPU_hours": 0.54, "longest_run": "Our DFT code, HSE06 relaxation (3 atoms, 8×8×8 k-mesh, 4 steps): 1.8 min on 16 vCPUs (Intel Xeon)"}, {"method": "HSE06+D3", "program": "our DFT code", "values": {"formation energy": -0.755}, "volume_above_measured_percent": -1.2, "vCPU_hours": 0.31, "longest_run": "Our DFT code, HSE06+D3 relaxation (3 atoms, 8×8×8 k-mesh, 5 steps): 57 s on 16 vCPUs (AMD EPYC)"}, {"method": "HSEsol", "program": "our DFT code", "values": {"formation energy": -0.76}, "volume_above_measured_percent": 0.8, "vCPU_hours": 0.58, "longest_run": "Our DFT code, HSEsol relaxation (3 atoms, 8×8×8 k-mesh, 5 steps): 1.9 min on 16 vCPUs (Intel Xeon)"}, {"method": "PBE0", "program": "our DFT code", "values": {"formation energy": -0.727}, "volume_above_measured_percent": 3.1, "vCPU_hours": 0.25, "longest_run": "Our DFT code, PBE0 relaxation (3 atoms, 8×8×8 k-mesh, 4 steps): 41 s on 16 vCPUs (Intel Xeon)"}, {"method": "r²SCAN0", "program": "our DFT code", "values": {"formation energy": -0.797}, "volume_above_measured_percent": 3.4, "vCPU_hours": 0.23, "longest_run": "Our DFT code, r²SCAN0 relaxation (3 atoms, 8×8×8 k-mesh, 4 steps): 38 s on 16 vCPUs (Intel Xeon)"}, {"method": "r²SCANh", "program": "our DFT code", "values": {"formation energy": -0.751}, "volume_above_measured_percent": 3.8, "vCPU_hours": 0.27, "longest_run": "Our DFT code, r²SCANh relaxation (3 atoms, 8×8×8 k-mesh, 2 steps): 46 s on 16 vCPUs (Intel Xeon)"}], "the RPA": [{"method": "RPA", "program": "VASP 6.6.1", "structure_from": "r²SCAN", "uncertainty_of_the_calculation": {"formation energy": 0.14}, "notes": ["The RPA's orbitals, r²SCAN's and not PBEsol's, were chosen here partly because they matched measured energies and volumes slightly better, in tests that may have included this crystal."], "values": {"formation energy": -0.55}, "notes_on_the_results": {"notes": ["Pr to Sm are taken as trivalent, with the 4f shell frozen, and the error has a rough allowance for their atomic datasets. In our tests the RPA missed six of their compounds' measured formation enthalpies by 0.04 to 0.22 eV per atom, and r²SCAN by 0.05 to 0.14. Both can bind a compound in which Pr isn't trivalent far too weakly."]}}]}, "without_a_value": [{"methods": ["HSE06 in VASP"], "why": "Our set-up doesn't run it."}, {"methods": ["r²SCAN in ABINIT"], "why": "Our set-up doesn't run it."}, {"methods": ["r²SCAN-L in VASP"], "why": "Our set-up doesn't run it."}, {"methods": ["AFQMC on cohesion, on r²SCAN in our DFT code"], "why": "Our set-up doesn't run it: AFQMC isn't set up for Pr, for want of an atomic dataset with which its Hartree–Fock and RPA parts are known to be sound."}, {"methods": ["diffusion Monte Carlo on cohesion, on r²SCAN in our DFT code"], "why": "Our set-up doesn't run it: This tool has no energy for a free atom of Pr."}]}